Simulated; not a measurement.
{"material": "amorphous Si₀.₈Ti₀.₂O₁.₇₁N₀.₁₉ on GaSb", "family": "amorphous insulators on silicon, germanium and other cubic channels", "design": {"channel": "GaSb", "host": "Si", "guest": "Ti", "share": 0.2, "nitrogen": 0.1}, "what": "one periodic stack of amorphous Si₀.₈Ti₀.₂O₁.₇₁N₀.₁₉ and GaSb(001), with two interfaces", "formula": "Ga48Ti12N12O114Sb40Si48", "method": "A stack is periodic, with two abrupt interfaces on GaSb(001), and has no native oxide, interlayer, hydrogen or fixed charge. Both of the channel's faces end in Ga. The insulator has just enough extra anions to take the electrons of the faces' cut bonds. The insulator was melted and quenched between the faces by the learned potential PET-MAD, with every mass set to 25 u, under restraints that keep the channel whole, its back bonds free of anions, the anions apart and the film unpolarised. Then r²SCAN relaxed it for up to about eight steps at one k-point, with the channel's inner planes held, and lined up the two sides by the potentials at their atoms. The insulator's edges are medians over 6 cells of the glass alone, which PET-MAD quenched and r²SCAN relaxed. They are from PBE0 with 1/ε∞ of exact exchange, in one snapshot of PET-MAD's zero-point and 300 K vibrations. The channel's edges are HSE06's at r²SCAN's lattice, with the valence edge raised as spin–orbit coupling raises r²SCAN's. The code is our DFT code, but for the channel's lattice and spin–orbit shift and the glass's ε∞, which are VASP's.", "check_against_measurements": {"summary": "This method failed its check, against internal photoemission from one group on 12 channels and photoemission from seven groups on silicon. Between channels, a change in the insulator's conduction edge over the channel's valence edge was 0.68 eV off (root mean square), where 0.5 was allowed and predicting no change gives 0.70. A change of insulator was 0.69 eV off for electrons, against 0.64, and 0.87 for holes, against 0.92. Without silica, both were about twice as far off as predicting no change. Against internal photoemission, the conduction edges of insulators other than silica lay 0.5 eV too low on silicon, on average, and 0.5 eV too high on germanium. Barriers for holes were 0.7 eV too high on average, and Al₂O₃'s and HfO₂'s on silicon 0.9 to 2.3 eV too high. Nine of the alloy channels weren't compared, SiGe among them. The channel's gap, which the barrier for electrons subtracts, is unchecked, as are the density, the permittivity and the bonds.", "properties": {}}, "caveats": ["The potential feels no long-range field, and it sets where the ions near the interface end up, and so the interface's dipole. Melting eight pairs again in r²SCAN moved their mean barriers by up to 0.7 eV, and the standard errors leave that out.", "A stack has a gap if r²SCAN gives it over 0.3 eV at its one k-point. The others are averaged in, and the mean is unsound if they are the majority.", "By our own rule, a cell is partly crystallised if its cations' strongest Bragg peak is over half a perfect crystal's. Glassy ones have 0.15 to 0.4 of it, and some lie between.", "The hybrid's gaps of these glasses can miss those of real films by about 2 eV either way. Silica's is 9.9 eV against a measured 8.9 (Afanas'ev and Stesmans, 2000)."], "this_stack": {"electron_barrier_ev": 2.638, "hole_barrier_ev": 3.719, "r2scan_gap_at_one_k_point_ev": 0.887}, "mean_of_all_stacks": {"electron_barrier_ev": 2.728, "hole_barrier_ev": 3.629, "percent_with_a_gap": 70.0}, "partly_crystallised": false, "strongest_bragg_peak_of_the_cations": 0.21, "mean_atom_of_the_channel_faces": {"bonds_to_insulator_anions": 1.875, "bonds_to_insulator_cations": 0.125, "bonds_along_the_face": 0.0, "share_with_under_four_bonds": 0.375}, "largest_force_left_ev_angstrom": 0.042, "quench_ps": 13.8, "structure_from_learned_potential": {"lattice_angstrom": [[12.272, 0.0, 0.0], [0.0, 12.272, 0.0], [0.0, 0.0, 34.518]], "sites_fractional": [["Ga", 0.0549, 0.0086, 0.4436], ["Ga", 0.158, 0.2397, 0.4551], ["Ga", 0.0106, 0.4248, 0.4612], ["Ga", 0.2912, 0.7619, 0.4316], ["Ga", 0.517, 0.0182, 0.436], ["Ga", 0.7913, 0.2838, 0.4272], ["Ga", 0.5371, 0.4994, 0.4349], ["Ga", 0.7823, 0.7799, 0.441], ["Sb", 0.1178, 0.3746, 0.3978], ["Sb", 0.3676, 0.147, 0.4064], ["Sb", 0.1386, 0.8701, 0.3953], ["Sb", 0.3876, 0.6069, 0.3961], ["Sb", 0.6364, 0.3707, 0.3872], ["Sb", 0.8891, 0.1099, 0.4025], ["Sb", 0.6235, 0.8645, 0.3976], ["Sb", 0.8941, 0.6228, 0.4068], ["Ga", 0.9962, 0.2453, 0.3546], ["Ga", 0.2651, 0.0124, 0.3568], ["Ga", 0.997, 0.7454, 0.356], ["Ga", 0.2479, 0.4962, 0.354], ["Ga", 0.4925, 0.2386, 0.3542], ["Ga", 0.7475, 0.9974, 0.3558], ["Ga", 0.4991, 0.7472, 0.3528], ["Ga", 0.767, 0.5194, 0.3553], ["Sb", 0.125, 0.125, 0.3111], ["Sb", 0.375, 0.375, 0.3111], ["Sb", 0.125, 0.625, 0.3111], ["Sb", 0.375, 0.875, 0.3111], ["Sb", 0.625, 0.125, 0.3111], ["Sb", 0.875, 0.375, 0.3111], ["Sb", 0.625, 0.625, 0.3111], ["Sb", 0.875, 0.875, 0.3111], ["Ga", 0.0, 0.0, 0.2666], ["Ga", 0.25, 0.25, 0.2666], ["Ga", 0.0, 0.5, 0.2666], ["Ga", 0.25, 0.75, 0.2666], ["Ga", 0.5, 0.0, 0.2666], ["Ga", 0.75, 0.25, 0.2666], ["Ga", 0.5, 0.5, 0.2666], ["Ga", 0.75, 0.75, 0.2666], ["Sb", 0.125, 0.375, 0.2222], ["Sb", 0.375, 0.125, 0.2222], ["Sb", 0.125, 0.875, 0.2222], ["Sb", 0.375, 0.625, 0.2222], ["Sb", 0.625, 0.375, 0.2222], ["Sb", 0.875, 0.125, 0.2222], ["Sb", 0.625, 0.875, 0.2222], ["Sb", 0.875, 0.625, 0.2222], ["Ga", 0.0, 0.25, 0.1778], ["Ga", 0.25, 0.0, 0.1778], ["Ga", 0.0, 0.75, 0.1778], ["Ga", 0.25, 0.5, 0.1778], ["Ga", 0.5, 0.25, 0.1778], ["Ga", 0.75, 0.0, 0.1778], ["Ga", 0.5, 0.75, 0.1778], ["Ga", 0.75, 0.5, 0.1778], ["Sb", 0.125, 0.125, 0.1333], ["Sb", 0.375, 0.375, 0.1333], ["Sb", 0.125, 0.625, 0.1333], ["Sb", 0.375, 0.875, 0.1333], ["Sb", 0.625, 0.125, 0.1333], ["Sb", 0.875, 0.375, 0.1333], ["Sb", 0.625, 0.625, 0.1333], ["Sb", 0.875, 0.875, 0.1333], ["Ga", 0.9986, 0.0, 0.0853], ["Ga", 0.2417, 0.2571, 0.0863], ["Ga", 0.0077, 0.4942, 0.0884], ["Ga", 0.2485, 0.7479, 0.0872], ["Ga", 0.5015, 0.0029, 0.0884], ["Ga", 0.7507, 0.2448, 0.0857], ["Ga", 0.5028, 0.4982, 0.0878], ["Ga", 0.736, 0.7629, 0.0913], ["Sb", 0.1239, 0.3843, 0.0344], ["Sb", 0.3748, 0.1326, 0.0459], ["Sb", 0.1247, 0.872, 0.0399], ["Sb", 0.3743, 0.6211, 0.044], ["Sb", 0.6305, 0.3779, 0.042], ["Sb", 0.8632, 0.1092, 0.0369], ["Sb", 0.6452, 0.9014, 0.0438], ["Sb", 0.8729, 0.6331, 0.0556], ["Ga", 0.9721, 0.2588, 0.9966], ["Ga", 0.2794, 0.9857, 0.0013], ["Ga", 0.9699, 0.7494, 0.0031], ["Ga", 0.2374, 0.5483, 0.9824], ["Ga", 0.495, 0.2588, 0.9987], ["Ga", 0.7797, 0.9849, 0.9699], ["Ga", 0.4901, 0.7891, 0.0137], ["Ga", 0.7663, 0.5179, 0.0061], ["Si", 0.9196, 0.69, 0.8293], ["O", 0.5866, 0.5418, 0.7677], ["O", 0.554, 0.7198, 0.5964], ["O", 0.3753, 0.8344, 0.6108], ["N", 0.6335, 0.6139, 0.9025], ["O", 0.7399, 0.8152, 0.6529], ["O", 0.7947, 0.7704, 0.9093], ["O", 0.1396, 0.671, 0.6473], ["Ti", 0.8404, 0.379, 0.9213], ["Si", 0.317, 0.033, 0.9174], ["Ti", 0.4975, 0.3321, 0.5112], ["O", 0.9656, 0.7732, 0.62], ["O", 0.4907, 0.534, 0.9571], ["O", 0.7171, 0.7034, 0.7742], ["N", 0.3232, 0.8838, 0.8328], ["O", 0.0031, 0.4044, 0.7996], ["O", 0.8681, 0.8014, 0.8124], ["O", 0.1259, 0.9245, 0.8517], ["O", 0.8345, 0.5495, 0.5213], ["O", 0.4332, 0.1634, 0.7452], ["O", 0.6412, 0.9729, 0.9497], ["O", 0.6928, 0.4047, 0.9105], ["Si", 0.5626, 0.1883, 0.7479], ["Si", 0.2317, 0.0039, 0.8333], ["O", 0.1708, 0.097, 0.4503], ["O", 0.8281, 0.4373, 0.6657], ["N", 0.9219, 0.2605, 0.9471], ["O", 0.9372, 0.8497, 0.5496], ["O", 0.5247, 0.0931, 0.6165], ["O", 0.6426, 0.0385, 0.466], ["O", 0.0283, 0.31, 0.6969], ["Si", 0.9018, 0.1589, 0.9146], ["N", 0.0692, 0.3066, 0.4905], ["O", 0.6209, 0.1014, 0.7755], ["O", 0.4126, 0.7785, 0.5415], ["Si", 0.1333, 0.1002, 0.7591], ["O", 0.3323, 0.0732, 0.8064], ["O", 0.6839, 0.6163, 0.98], ["O", 0.1704, 0.3059, 0.9151], ["Si", 0.8187, 0.339, 0.6353], ["Si", 0.9666, 0.5386, 0.5319], ["O", 0.3236, 0.0287, 0.6345], ["Si", 0.2296, 0.3069, 0.6049], ["O", 0.7595, 0.5756, 0.7168], ["O", 0.7642, 0.3759, 0.5936], ["Si", 0.5704, 0.0814, 0.9395], ["O", 0.4445, 0.0597, 0.9258], ["Si", 0.8471, 0.1494, 0.5497], ["N", 0.9642, 0.676, 0.9529], ["Si", 0.3937, 0.1092, 0.6071], ["Si", 0.966, 0.5419, 0.9411], ["Ti", 0.1073, 0.3691, 0.7388], ["Ti", 0.1438, 0.1918, 0.8814], ["O", 0.2442, 0.0585, 0.7367], ["O", 0.845, 0.3935, 0.4603], ["Ti", 0.4748, 0.6491, 0.7732], ["O", 0.4359, 0.9761, 0.4975], ["Si", 0.1745, 0.4357, 0.9103], ["Si", 0.014, 0.7106, 0.6573], ["O", 0.0179, 0.9503, 0.4897], ["O", 0.0574, 0.7864, 0.6937], ["N", 0.203, 0.4345, 0.7862], ["O", 0.196, 0.4453, 0.7062], ["O", 0.735, 0.2484, 0.6517], ["O", 0.0257, 0.548, 0.4903], ["O", 0.5716, 0.2772, 0.5713], ["Si", 0.3592, 0.0621, 0.761], ["N", 0.253, 0.0821, 0.8768], ["Si", 0.1263, 0.3992, 0.8246], ["N", 0.4305, 0.9406, 0.7591], ["O", 0.3671, 0.5938, 0.8046], ["O", 0.9996, 0.1134, 0.6652], ["O", 0.8382, 0.0347, 0.5239], ["O", 0.9925, 0.6404, 0.5599], ["Si", 0.7374, 0.7993, 0.8062], ["O", 0.4223, 0.3284, 0.9596], ["O", 0.8294, 0.1415, 0.7101], ["O", 0.2563, 0.4356, 0.6102], ["O", 0.3935, 0.7954, 0.4661], ["O", 0.1975, 0.7525, 0.8845], ["Ti", 0.6833, 0.9534, 0.5045], ["O", 0.7962, 0.7093, 0.5794], ["O", 0.3589, 0.6233, 0.5934], ["Si", 0.6117, 0.4815, 0.8858], ["O", 0.4215, 0.3874, 0.8045], ["O", 0.9885, 0.4188, 0.5507], ["O", 0.6852, 0.9088, 0.5843], ["O", 0.0259, 0.7194, 0.8524], ["O", 0.9389, 0.29, 0.6277], ["Si", 0.1838, 0.7451, 0.6848], ["O", 0.4034, 0.7295, 0.892], ["Si", 0.692, 0.325, 0.5594], ["Si", 0.9236, 0.4953, 0.78], ["O", 0.1358, 0.0559, 0.8026], ["Ti", 0.6557, 0.0467, 0.5993], ["Ti", 0.5687, 0.3739, 0.8088], ["O", 0.5972, 0.0505, 0.5432], ["O", 0.9499, 0.4824, 0.7325], ["O", 0.4774, 0.7215, 0.7261], ["Si", 0.2872, 0.5416, 0.7064], ["Si", 0.7497, 0.9174, 0.6823], ["Ti", 0.688, 0.7744, 0.6059], ["O", 0.1522, 0.4685, 0.865], ["Si", 0.7281, 0.6936, 0.8793], ["O", 0.1623, 0.2899, 0.5638], ["O", 0.792, 0.488, 0.7831], ["O", 0.9679, 0.1986, 0.55], ["O", 0.5328, 0.9705, 0.8291], ["Si", 0.4266, 0.4363, 0.9345], ["O", 0.3187, 0.8972, 0.9122], ["O", 0.7639, 0.2422, 0.5322], ["Ti", 0.7458, 0.4816, 0.4896], ["O", 0.2571, 0.8489, 0.6739], ["Si", 0.7121, 0.577, 0.7612], ["O", 0.0003, 0.8537, 0.9081], ["N", 0.482, 0.4465, 0.6157], ["O", 0.587, 0.8381, 0.5017], ["Si", 0.4542, 0.8414, 0.5038], ["N", 0.8051, 0.867, 0.4839], ["Si", 0.7226, 0.1525, 0.683], ["O", 0.6595, 0.901, 0.7149], ["Si", 0.644, 0.0184, 0.8105], ["Si", 0.3336, 0.4745, 0.7866], ["Si", 0.868, 0.5269, 0.6966], ["O", 0.2705, 0.6833, 0.961], ["O", 0.5952, 0.3099, 0.7612], ["O", 0.6746, 0.7724, 0.8465], ["N", 0.9275, 0.4775, 0.9], ["O", 0.4959, 0.7726, 0.8005], ["O", 0.6096, 0.1682, 0.7044], ["O", 0.8491, 0.0487, 0.9294], ["O", 0.5199, 0.7379, 0.9601], ["O", 0.959, 0.614, 0.7936], ["O", 0.4033, 0.371, 0.546], ["O", 0.1371, 0.2333, 0.7547], ["O", 0.0113, 0.1341, 0.8899], ["O", 0.9307, 0.6174, 0.6712], ["O", 0.4727, 0.1855, 0.5016], ["O", 0.3466, 0.555, 0.6656], ["O", 0.6563, 0.5627, 0.4616], ["O", 0.7057, 0.9167, 0.7903], ["Si", 0.3652, 0.5129, 0.6214], ["Si", 0.0862, 0.8192, 0.8742], ["Si", 0.9085, 0.9191, 0.5111], ["O", 0.6485, 0.4057, 0.5233], ["Si", 0.4419, 0.8951, 0.8071], ["O", 0.7837, 0.1196, 0.5894], ["O", 0.7132, 0.0337, 0.6574], ["Si", 0.3528, 0.9055, 0.6492], ["O", 0.2445, 0.0539, 0.9558], ["O", 0.8754, 0.9449, 0.6937], ["Ti", 0.5124, 0.8646, 0.7214], ["O", 0.4865, 0.435, 0.8928], ["O", 0.6201, 0.1497, 0.9034], ["O", 0.6262, 0.4839, 0.8394], ["O", 0.4624, 0.91, 0.6748], ["O", 0.3806, 0.874, 0.9872], ["O", 0.879, 0.4721, 0.971], ["N", 0.3579, 0.2428, 0.6057], ["Si", 0.6941, 0.1847, 0.868], ["Si", 0.0323, 0.2412, 0.6574], ["O", 0.3853, 0.0667, 0.5619], ["O", 0.721, 0.0779, 0.8417], ["O", 0.8228, 0.63, 0.8538], ["O", 0.1023, 0.5054, 0.9435], ["O", 0.1322, 0.2731, 0.8378], ["O", 0.8747, 0.8574, 0.9724], ["O", 0.2364, 0.663, 0.7161], ["Si", 0.4721, 0.0754, 0.5275], ["Si", 0.3124, 0.8096, 0.8737], ["Si", 0.9365, 0.0618, 0.7028], ["Si", 0.4554, 0.3389, 0.5907], ["Si", 0.4245, 0.7342, 0.5864], ["Si", 0.9244, 0.743, 0.577], ["O", 0.2953, 0.4755, 0.9292], ["O", 0.3721, 0.5094, 0.7411], ["O", 0.6256, 0.2677, 0.8402], ["O", 0.0218, 0.0564, 0.7378], ["O", 0.8141, 0.2293, 0.8848], ["Si", 0.9075, 0.7892, 0.9324], ["O", 0.4698, 0.4062, 0.4689], ["Ti", 0.3723, 0.771, 0.944], ["O", 0.1502, 0.2521, 0.637], ["Si", 0.0501, 0.3029, 0.5396], ["Si", 0.5872, 0.6252, 0.9497], ["O", 0.581, 0.1571, 0.9773]]}, "structure_after_r2scan": {"lattice_angstrom": [[12.272, 0.0, 0.0], [0.0, 12.272, 0.0], [0.0, 0.0, 34.518]], "sites_fractional": [["Ga", 0.0514, 0.0023, 0.4493], ["Ga", 0.1435, 0.2323, 0.4602], ["Ga", 0.9996, 0.4205, 0.4655], ["Ga", 0.2846, 0.759, 0.4338], ["Ga", 0.5174, 0.0181, 0.4312], ["Ga", 0.7841, 0.2783, 0.43], ["Ga", 0.5279, 0.4953, 0.4372], ["Ga", 0.7735, 0.7769, 0.4426], ["Sb", 0.1128, 0.3698, 0.4023], ["Sb", 0.3644, 0.1467, 0.4074], ["Sb", 0.1353, 0.8715, 0.3976], ["Sb", 0.3829, 0.6064, 0.3973], ["Sb", 0.6327, 0.3699, 0.3894], ["Sb", 0.8891, 0.1083, 0.4049], ["Sb", 0.6208, 0.8608, 0.397], ["Sb", 0.8907, 0.6233, 0.4081], ["Ga", 0.9949, 0.2445, 0.3556], ["Ga", 0.2637, 0.011, 0.3572], ["Ga", 0.9954, 0.7447, 0.3565], ["Ga", 0.2434, 0.4916, 0.3553], ["Ga", 0.491, 0.2375, 0.3545], ["Ga", 0.7486, 0.9978, 0.3561], ["Ga", 0.4947, 0.7428, 0.3525], ["Ga", 0.7652, 0.5175, 0.3559], ["Sb", 0.125, 0.125, 0.3111], ["Sb", 0.375, 0.375, 0.3111], ["Sb", 0.125, 0.625, 0.3111], ["Sb", 0.375, 0.875, 0.3111], ["Sb", 0.625, 0.125, 0.3111], ["Sb", 0.875, 0.375, 0.3111], ["Sb", 0.625, 0.625, 0.3111], ["Sb", 0.875, 0.875, 0.3111], ["Ga", 0.0, 0.0, 0.2666], ["Ga", 0.25, 0.25, 0.2666], ["Ga", 0.0, 0.5, 0.2666], ["Ga", 0.25, 0.75, 0.2666], ["Ga", 0.5, 0.0, 0.2666], ["Ga", 0.75, 0.25, 0.2666], ["Ga", 0.5, 0.5, 0.2666], ["Ga", 0.75, 0.75, 0.2666], ["Sb", 0.125, 0.375, 0.2222], ["Sb", 0.375, 0.125, 0.2222], ["Sb", 0.125, 0.875, 0.2222], ["Sb", 0.375, 0.625, 0.2222], ["Sb", 0.625, 0.375, 0.2222], ["Sb", 0.875, 0.125, 0.2222], ["Sb", 0.625, 0.875, 0.2222], ["Sb", 0.875, 0.625, 0.2222], ["Ga", 0.0, 0.25, 0.1778], ["Ga", 0.25, 0.0, 0.1778], ["Ga", 0.0, 0.75, 0.1778], ["Ga", 0.25, 0.5, 0.1778], ["Ga", 0.5, 0.25, 0.1778], ["Ga", 0.75, 0.0, 0.1778], ["Ga", 0.5, 0.75, 0.1778], ["Ga", 0.75, 0.5, 0.1778], ["Sb", 0.125, 0.125, 0.1333], ["Sb", 0.375, 0.375, 0.1333], ["Sb", 0.125, 0.625, 0.1333], ["Sb", 0.375, 0.875, 0.1333], ["Sb", 0.625, 0.125, 0.1333], ["Sb", 0.875, 0.375, 0.1333], ["Sb", 0.625, 0.625, 0.1333], ["Sb", 0.875, 0.875, 0.1333], ["Ga", 0.9973, 0.0018, 0.0863], ["Ga", 0.2393, 0.2596, 0.0876], ["Ga", 0.0066, 0.4953, 0.0894], ["Ga", 0.245, 0.7506, 0.0881], ["Ga", 0.4999, 0.0058, 0.0892], ["Ga", 0.7513, 0.2455, 0.0865], ["Ga", 0.5037, 0.4967, 0.0884], ["Ga", 0.7353, 0.7648, 0.0918], ["Sb", 0.122, 0.3865, 0.0353], ["Sb", 0.3712, 0.1348, 0.0482], ["Sb", 0.121, 0.8739, 0.041], ["Sb", 0.3733, 0.6227, 0.0463], ["Sb", 0.6306, 0.3771, 0.0424], ["Sb", 0.862, 0.1104, 0.039], ["Sb", 0.6413, 0.9018, 0.0435], ["Sb", 0.8711, 0.6334, 0.0573], ["Ga", 0.9679, 0.2629, 0.9995], ["Ga", 0.2747, 0.9893, 0.0044], ["Ga", 0.966, 0.7529, 0.006], ["Ga", 0.2346, 0.5501, 0.9872], ["Ga", 0.4925, 0.2564, 0.0017], ["Ga", 0.765, 0.9798, 0.9737], ["Ga", 0.4824, 0.7899, 0.0167], ["Ga", 0.7622, 0.5218, 0.0081], ["Si", 0.9056, 0.6981, 0.8308], ["O", 0.5709, 0.5435, 0.7715], ["O", 0.5321, 0.7136, 0.6071], ["O", 0.3496, 0.8258, 0.6159], ["N", 0.6243, 0.618, 0.9063], ["O", 0.7244, 0.8092, 0.6599], ["O", 0.7828, 0.7739, 0.9143], ["O", 0.1247, 0.6694, 0.651], ["Ti", 0.8332, 0.3835, 0.923], ["Si", 0.3059, 0.0362, 0.9206], ["Ti", 0.4844, 0.3265, 0.5133], ["O", 0.9455, 0.7654, 0.6244], ["O", 0.4863, 0.5333, 0.9616], ["O", 0.6985, 0.7053, 0.7788], ["N", 0.3089, 0.8891, 0.8367], ["O", 0.9838, 0.4143, 0.8096], ["O", 0.8514, 0.8084, 0.8144], ["O", 0.1147, 0.9311, 0.857], ["O", 0.8172, 0.542, 0.5253], ["O", 0.4158, 0.1696, 0.7494], ["O", 0.631, 0.9682, 0.9496], ["O", 0.6854, 0.4105, 0.913], ["Si", 0.5455, 0.1937, 0.7519], ["Si", 0.2178, 0.0099, 0.8373], ["O", 0.1657, 0.0906, 0.4594], ["O", 0.8108, 0.4285, 0.6717], ["N", 0.9077, 0.2645, 0.9514], ["O", 0.9163, 0.8401, 0.5533], ["O", 0.5083, 0.0892, 0.6212], ["O", 0.6275, 0.0374, 0.4673], ["O", 0.0137, 0.3088, 0.7001], ["Si", 0.8882, 0.161, 0.9195], ["N", 0.055, 0.3016, 0.4951], ["O", 0.6031, 0.1087, 0.7805], ["O", 0.4083, 0.775, 0.5474], ["Si", 0.114, 0.1048, 0.7638], ["O", 0.3161, 0.0791, 0.8102], ["O", 0.6747, 0.6217, 0.9846], ["O", 0.1598, 0.3088, 0.9206], ["Si", 0.8021, 0.3344, 0.6392], ["Si", 0.9486, 0.5306, 0.5364], ["O", 0.305, 0.0259, 0.6374], ["Si", 0.2135, 0.3015, 0.609], ["O", 0.7489, 0.5735, 0.7222], ["O", 0.7482, 0.3727, 0.5976], ["Si", 0.56, 0.078, 0.9422], ["O", 0.4351, 0.057, 0.9276], ["Si", 0.8323, 0.1398, 0.5541], ["N", 0.9559, 0.6781, 0.9566], ["Si", 0.3782, 0.1058, 0.6105], ["Si", 0.9609, 0.5451, 0.9439], ["Ti", 0.0895, 0.3715, 0.7414], ["Ti", 0.1308, 0.1969, 0.886], ["O", 0.2253, 0.0659, 0.741], ["O", 0.8338, 0.388, 0.4642], ["Ti", 0.4599, 0.6526, 0.7771], ["O", 0.4185, 0.9672, 0.5029], ["Si", 0.1678, 0.4387, 0.9149], ["Si", 0.9977, 0.7036, 0.6611], ["O", 0.0057, 0.9424, 0.4944], ["O", 0.0377, 0.7797, 0.6979], ["N", 0.184, 0.4403, 0.7902], ["O", 0.1805, 0.4459, 0.7098], ["O", 0.718, 0.2429, 0.6545], ["O", 0.0116, 0.5419, 0.4957], ["O", 0.5579, 0.2717, 0.5764], ["Si", 0.3414, 0.0681, 0.7646], ["N", 0.241, 0.0881, 0.8809], ["Si", 0.111, 0.4048, 0.8295], ["N", 0.4124, 0.9462, 0.7628], ["O", 0.3499, 0.5994, 0.8075], ["O", 0.9823, 0.1103, 0.6702], ["O", 0.8238, 0.0265, 0.5277], ["O", 0.9709, 0.6305, 0.5657], ["Si", 0.7204, 0.8043, 0.8095], ["O", 0.4186, 0.3283, 0.9634], ["O", 0.8109, 0.1415, 0.7144], ["O", 0.2385, 0.4302, 0.6155], ["O", 0.378, 0.7808, 0.4724], ["O", 0.1829, 0.754, 0.8875], ["Ti", 0.6686, 0.9494, 0.5047], ["O", 0.7743, 0.7029, 0.5852], ["O", 0.3408, 0.617, 0.5967], ["Si", 0.6024, 0.4866, 0.8887], ["O", 0.4039, 0.3942, 0.8099], ["O", 0.9694, 0.4106, 0.5553], ["O", 0.6591, 0.9003, 0.5932], ["O", 0.0137, 0.7289, 0.8525], ["O", 0.9225, 0.2859, 0.6318], ["Si", 0.1656, 0.7439, 0.6887], ["O", 0.3898, 0.7352, 0.8955], ["Si", 0.677, 0.3191, 0.5633], ["Si", 0.9077, 0.498, 0.7858], ["O", 0.1195, 0.0609, 0.8074], ["Ti", 0.6376, 0.0413, 0.6023], ["Ti", 0.5515, 0.3791, 0.8131], ["O", 0.584, 0.0411, 0.5466], ["O", 0.9351, 0.475, 0.7386], ["O", 0.4578, 0.7228, 0.73], ["Si", 0.2725, 0.5417, 0.7098], ["Si", 0.7309, 0.9154, 0.6877], ["Ti", 0.668, 0.7658, 0.6136], ["O", 0.1458, 0.4724, 0.8699], ["Si", 0.7176, 0.6997, 0.883], ["O", 0.1448, 0.285, 0.5685], ["O", 0.7762, 0.491, 0.7892], ["O", 0.9529, 0.1904, 0.5544], ["O", 0.5154, 0.9756, 0.8333], ["Si", 0.4213, 0.4368, 0.9387], ["O", 0.301, 0.9001, 0.9162], ["O", 0.7486, 0.2331, 0.5374], ["Ti", 0.7316, 0.4744, 0.4923], ["O", 0.2359, 0.8509, 0.6792], ["Si", 0.6972, 0.5783, 0.7659], ["O", 0.9888, 0.8549, 0.9115], ["N", 0.4638, 0.4405, 0.62], ["O", 0.5744, 0.8338, 0.504], ["Si", 0.4415, 0.8351, 0.5078], ["N", 0.7918, 0.8626, 0.4862], ["Si", 0.7046, 0.1497, 0.6867], ["O", 0.6395, 0.9001, 0.7203], ["Si", 0.6264, 0.0238, 0.8146], ["Si", 0.3157, 0.4787, 0.7903], ["Si", 0.8541, 0.5194, 0.7015], ["O", 0.2631, 0.6857, 0.9658], ["O", 0.5777, 0.3151, 0.7658], ["O", 0.6622, 0.7791, 0.8509], ["N", 0.9209, 0.4826, 0.9031], ["O", 0.4821, 0.778, 0.8037], ["O", 0.5936, 0.171, 0.7089], ["O", 0.837, 0.0518, 0.9356], ["O", 0.5096, 0.7392, 0.9633], ["O", 0.9414, 0.6209, 0.7949], ["O", 0.3925, 0.3681, 0.549], ["O", 0.114, 0.238, 0.761], ["O", 0.9996, 0.1372, 0.8958], ["O", 0.9203, 0.6057, 0.6757], ["O", 0.4619, 0.179, 0.5056], ["O", 0.3322, 0.5539, 0.6692], ["O", 0.6439, 0.5593, 0.4655], ["O", 0.6872, 0.9221, 0.7944], ["Si", 0.3479, 0.5081, 0.6251], ["Si", 0.0733, 0.8232, 0.877], ["Si", 0.894, 0.9115, 0.5145], ["O", 0.6348, 0.3965, 0.5264], ["Si", 0.4264, 0.8998, 0.8103], ["O", 0.7715, 0.1072, 0.594], ["O", 0.6942, 0.03, 0.6625], ["Si", 0.3316, 0.9031, 0.6528], ["O", 0.2388, 0.0616, 0.9599], ["O", 0.856, 0.9436, 0.7003], ["Ti", 0.4918, 0.8657, 0.725], ["O", 0.4783, 0.4382, 0.8966], ["O", 0.6095, 0.159, 0.9095], ["O", 0.6122, 0.4913, 0.8423], ["O", 0.4417, 0.9089, 0.6784], ["O", 0.3744, 0.877, 0.9906], ["O", 0.8741, 0.4747, 0.9735], ["N", 0.3421, 0.2393, 0.6094], ["Si", 0.6799, 0.19, 0.8725], ["Si", 0.0163, 0.2371, 0.6611], ["O", 0.3729, 0.0639, 0.5656], ["O", 0.7025, 0.0813, 0.8467], ["O", 0.8131, 0.6379, 0.8574], ["O", 0.096, 0.5085, 0.9479], ["O", 0.1175, 0.2787, 0.8429], ["O", 0.8679, 0.8586, 0.9767], ["O", 0.2203, 0.6621, 0.7199], ["Si", 0.458, 0.0676, 0.5305], ["Si", 0.2969, 0.8136, 0.8772], ["Si", 0.9177, 0.0611, 0.7078], ["Si", 0.4405, 0.3345, 0.5937], ["Si", 0.4067, 0.729, 0.5918], ["Si", 0.9027, 0.735, 0.5814], ["O", 0.2893, 0.4758, 0.9345], ["O", 0.3558, 0.509, 0.7449], ["O", 0.6121, 0.2754, 0.8455], ["O", 0.0024, 0.0588, 0.7432], ["O", 0.8022, 0.2305, 0.8888], ["Si", 0.8976, 0.7904, 0.9362], ["O", 0.46, 0.4026, 0.4715], ["Ti", 0.363, 0.7744, 0.9472], ["O", 0.135, 0.245, 0.6412], ["Si", 0.0331, 0.2961, 0.5438], ["Si", 0.5794, 0.6276, 0.9534], ["O", 0.568, 0.1426, 0.9827]]}, "definitions": "The barrier for holes is the channel's valence edge less the insulator's, and that for electrons is the insulator's conduction edge less the channel's. By our own rule, the glass's valence edge passes over one filled level for every 20 anions, which in oxides usually puts it 0.2 to 0.7 eV under the highest, and with nitrogen can put it further. Its conduction edge passes over up to as many empty levels that are spread over fewer than ten atoms.", "run_times": ["r²SCAN and HSE06 on the channel's crystal in our DFT code (8 atoms): 64 s on 16 vCPUs (AMD EPYC).", "melt, quench and vibrations of the glass with PET-MAD, 6 runs (116 atoms): 2,561 to 2,648 s each on 4 vCPUs (AMD EPYC).", "r²SCAN relaxation of the glass in our DFT code, 6 runs (116 atoms): 139 to 370 s each on 16 vCPUs (Intel Xeon).", "levels of the glass in our DFT code, once with HSE06 and twice with dielectric-dependent PBE0, 6 runs (116 atoms): 276 to 743 s each on 16 vCPUs (Intel Xeon).", "melt and quench of the insulator on the channel with PET-MAD, 10 runs (274 atoms): 931 to 1,778 s each on 16 vCPUs (AMD EPYC, Intel Xeon).", "r²SCAN relaxation of the stack in our DFT code, 10 runs (274 atoms): 431 to 976 s each on 16 vCPUs (AMD EPYC, Intel Xeon)."]}